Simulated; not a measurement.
{"formula": "Sc3In", "space_group": "P6_3/mmc", "property": "Bader charges", "method": {"name": "r²SCAN, with Bader's analysis of the density", "program": "our DFT code", "known_error": "In our tests on over 100 crystals, our DFT code's and VASP's mean charges of an element differed by 0.01 e in the median, and by about 0.3 e at most, in perchlorates, where our DFT code's match a calculation with all the electrons."}, "notes": ["A Bader charge is not an oxidation state: in a salt it's usually smaller, and in an alloy it also counts how the atoms share the space.", "Our own script averages the atoms' charges, and gives any maximum of the density on a bond between two like atoms of a non-metal or metalloid to those atoms.", "Electrons between the atoms, as in an electride, count as an atom's unless the density has a maximum there.", "The remaining notes are on the crystal's structure and ground state.", "r²SCAN can give a metal moments that are too large, or that the real one lacks, and can choose the wrong order."], "caution": "Some of these results are doubtful; see the notes after them.", "structure": {"cell": {"a": 6.402, "c": 5.215}, "sites": [["Sc", "6h", 0.8307, 0.6614, 0.25], ["In", "2c", "1/3", "2/3", 0.25]], "relaxed_in": "r²SCAN", "starting_structure": "a measured one from the Crystallography Open Database"}, "values": {"mean_charges_e": {"Sc": null, "In": -2.51}, "mean_basin_volumes_Å3": {"Sc": 16.2, "In": 40.4}, "electrons_outside_the_atoms_per_formula_unit": null}, "ground_state": {"method": "r²SCAN", "program": "our DFT code", "energy_above_hull_meV_per_atom": 0, "magnetic_order": "ferromagnetic"}, "notes_on_the_results": {"notes": ["The density has maxima away from the nuclei, whose 0.45 electrons per formula unit belong to no atom.", "Some are so faint that a small change of the density could remove them. Sc has +0.99 e with them and about +0.84 without, so its charge is not settled.", "The basins leave out 4% of the cell, where the density is under 0.001 electrons per bohr³ or belongs to no atom.", "The remaining notes are on the crystal's structure and ground state.", "Learned potentials relaxed some other structures of this formula and put them higher, and DFT didn't calculate them, so one may still be lower."]}, "run_times": {"this_property": ["Our DFT code, r²SCAN single point with Bader charges (8 atoms, 640 k-points, spin-polarised): 32 s on 4 vCPUs (AMD EPYC)."]}}